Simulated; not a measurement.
{"formula": "Ba2IrCuN", "space_group": "P4/mmm", "property": "electric field gradients and quadrupole couplings", "method": {"name": "r²SCAN+rVV10", "program": "dft", "known_error": "These runs use's own PAW data, which differ from the ground state's."}, "notes": ["The gradients are for atoms at rest. Vzz is the tensor's principal value of largest size. A coupling is the size of eQVzz/h, for the isotope's tabulated quadrupole moment Q (Stone, IAEA, INDC(NDS)-0833, 2021).", "Spin–orbit coupling is left out, which can move the gradients at and beside Ir. In our tests it moved some heavy elements' by next to nothing, and Bi's in Bi₂Se₃ by over half."], "caution": "Some of these results are doubtful; see the notes after them.", "values": {"sites": {"Ba": {"Vzz_1e21_V_per_m2": -23.0, "asymmetry": 0.03, "isotope": "137Ba", "quadrupole_coupling_size_MHz": 131, "highest_NQR_line_MHz": 65.5}, "Ir": {"Vzz_1e21_V_per_m2": -60.0, "asymmetry": 0.0, "Vzz_axis": "along c (towards a neighbouring N)", "isotope": "191Ir", "quadrupole_coupling_size_MHz": 1185, "highest_NQR_line_MHz": 592}, "Cu": {"Vzz_1e21_V_per_m2": -0.85, "asymmetry": 0.0, "isotope": "63Cu", "quadrupole_coupling_size_MHz": 4.54, "highest_NQR_line_MHz": 2.27}, "N": {"Vzz_1e21_V_per_m2": -4.18, "asymmetry": 0.0, "isotope": "14N", "quadrupole_coupling_size_MHz": 2.07, "highest_NQR_line_MHz": 1.55}}}, "structure": {"cell": {"a": 5.692, "c": 3.754}, "sites": [["Ba", "2e", 0, 0.5, 0.5], ["Ir", "1a", 0, 0, 0], ["Cu", "1c", 0.5, 0.5, 0], ["N", "1b", 0, 0, 0.5]], "relaxed_in": "r²SCAN+rVV10", "starting_structure": "a calculated one from the Open Quantum Materials Database"}, "ground_state": {"method": "r²SCAN+rVV10", "program": "dft", "energy_above_hull_meV_per_atom": null, "magnetic_order": "none"}, "notes_on_the_results": {"notes": ["By Löwdin's projections in the DFT code, Ir's d orbitals hold 7.74 electrons, and dxy + dx²−y² − (dxz + dyz)/2 − dz² is +0.89, with z along the axis of Vzz. These counts move charge from anions to cations, so they compare only between sites with like neighbours, and to about 0.03 electron. A positive imbalance makes Vzz more positive, but uneven p orbitals, which aren't counted, often outweigh it.", "The gradient at Ir is less sure than the known error says.", "At Ba, Cu and N, a coarser mesh of k-points may change the gradient by up to a quarter, or by 0.04 × 10²¹ V/m² where it is small.", "The remaining notes are on the crystal's structure and ground state.", "We don't give the energy above the hull, which is in doubt."]}, "run_times": {"this_property": ["r²SCAN+rVV10 single point with electric field gradients (5 atoms, 3,000 k-points): 2.6 min on 4 vCPUs (Intel Xeon).", "r²SCAN+rVV10 single point with electric field gradients on a coarser k-mesh as a check (5 atoms, 1,536 k-points): 15 s on 4 vCPUs (Intel Xeon).", "r²SCAN+rVV10 single point (5 atoms, 648 k-points): 16 s on 4 vCPUs (AMD EPYC).", "Together these used 13 vCPU-minutes."]}}